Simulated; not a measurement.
{"formula": "CdGaON", "space_group": "Pca2_1", "property": "point defect", "of": {"defect": "N vacancy"}, "method": {"name": "HSE06 supercell at one k-point, with the atoms held where r²SCAN left them after a search in PBEsol, and corrected for its size", "program": "VASP 6.6.1, with our DFT code for the band gap and the permittivities, and pydefect 0.10.1 for the correction", "known_error": "Seven anion vacancies' levels were 0.5 eV from measured ones on average."}, "notes": ["Charges from +3 to +1 were calculated, in a supercell of 64 atoms whose images lie 10.5 Å apart. There, at one mean-value k-point, away from Γ, VASP relaxed seven defect structures with PBEsol, and then, with r²SCAN, the best at each charge that the defect held. A relaxation stops, often at its first step in the second functional, once it is predicted to gain under 4 meV more in the first or 8 meV in the second, and that gain is counted. One that runs out of steps may have up to 50 meV left. The size correction (after Kumagai and Oba) uses a static permittivity of 10.1 to 12.8 by axis.", "The remaining notes are on the crystal's structure and ground state.", "The gap of an oxide of Zn, Cd, In or tetravalent Sn in r²SCAN is often half the real one."], "caution": "Some of these results are doubtful; see the notes after them.", "values": {"host_band_gap_eV": 1.65, "stable_charges": null, "transition_levels": [{"charges": "+3/+1", "above_valence_band_eV": 0.71, "below_conduction_band_eV": 0.94}, {"charges": "+1/0", "above_valence_band_eV": null, "below_conduction_band_eV": null}]}, "structure": {"cell": {"a": 5.803, "b": 6.92, "c": 5.347}, "sites": [["Cd", "4a", 0.0711, 0.1448, 0], ["Ga", "4a", 0.0909, 0.6051, 0.0097], ["O", "4a", 0.0479, 0.1516, 0.4268], ["N", "4a", 0.1042, 0.5937, 0.3694]], "relaxed_in": "r²SCAN", "starting_structure": "a calculated one from the Open Quantum Materials Database"}, "ground_state": {"method": "r²SCAN", "program": "our DFT code", "energy_above_hull_meV_per_atom": 51, "magnetic_order": "none"}, "notes_on_the_results": {"notes": ["VASP then ran HSE06 on three of the defect's structures and on the perfect cell, with the atoms held. Those are the states that were stable in r²SCAN or might become so, and the hybrid hasn't tested any other charge. The valence-band top is the perfect cell's highest level, moved by r²SCAN's step from its k-point to the true top, and the gap of 1.7 eV is HSE06's by our DFT code.", "The study in r²SCAN has these doubts. With the Fermi level at the valence-band top, O on N's site and a distant vacancy of O together cost 1.9 eV less, so there this vacancy may turn into such a pair. No charge more negative than +1 was calculated. The defect may rearrange again to take more carriers, so which of those are stable isn't known. The hybrid ran only on its structures, so a level beside a charge of 0 isn't settled here either.", "As the Fermi level rises through the gap, the defect's charge seems to go from +3 to +1, then 0. (+3/+1) lies 0.71 eV above the valence-band top and 0.94 eV below the conduction-band bottom. It takes more than one electron at once, but there the charge +2 lies 0.10 eV higher, so near that a negative U isn't shown. (+1/0) is shallow: no supercell had that charge, and a hydrogen-like model with a calculated band mass of 0.16 free-electron masses binds it by roughly 0.017 eV. No negative state was found to be stable in the gap.", "Counting from the valence-band top, the study from r²SCAN's energies, in the same gap, has (+3/+1) at 0.66 eV; (+1/0) shallow, about 0.017 eV from the conduction-band bottom by a hydrogen-like model. Not all of that study's levels are settled.", "At a charge of +3, its 3 nearest Ga (at first 1.93 Å away) move about 0.4 Å outwards, and its nearest Cd (at first 2.19 Å away) moves about 0.2 Å outwards. At a charge of +1, its 3 nearest Ga (at first 1.93 Å away) move about 0.1 Å outwards, and its nearest Cd (at first 2.19 Å away) moves about 0.35 Å inwards.", "No run was made at a charge of 0, so a deeper state there isn't ruled out. No run was made at a negative charge, since the search stops where PBEsol shows no level of the defect's own for more electrons, so such a state isn't ruled out. No search was made for a distortion that traps its electron on the host's atoms, and one so light is taken to stay free."]}, "run_times": {"this_property": ["Our DFT code, r²SCAN single point (16 atoms, 48 k-points): 13 s on 4 vCPUs (Intel Xeon 6975P-C).", "Our DFT code, HSE06 single point (16 atoms, 90 k-points): 99 s on 16 vCPUs (AMD EPYC).", "Our DFT code, r²SCAN single point with band energies (16 atoms, 108 k-points, bands at 4 k-points): 3 s on one H100 GPU.", "Our DFT code, r²SCAN DFPT Γ-point phonons, permittivity and Born charges with their ground state (16 atoms, 120 k-points, 1,188-point k-mesh for the density and further k-points of its own for the field's response): 8.2 min on 16 vCPUs (AMD EPYC).", "pydefect, finite-size charge corrections, 13 runs: 2 to 3 s each on 4 vCPUs, summing to 31 s.", "Its runs, timed or not, include those on the perfect crystal, and the semilocal search for the defect's structures."]}}